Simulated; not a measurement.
{"formula": "Li2CoSn3O8", "space_group": "R-3m", "property": "altermagnetism and spin splitting", "method": {"name": "r²SCAN+U (U = 2.3 eV on Co)", "program": "dft", "known_error": "Its classing of a given order agreed with a second analysis for all 137 antiferromagnets in our tests, so it is as sure as the calculated order and structure."}, "notes": ["In the calculated order, spins are opposed in all of the Co–Co pairs at 6.14 Å and in none at 6.24 Å. The real crystal's pattern can be another.", "The values leave out spin–orbit coupling.", "The remaining notes are on the crystal's structure and ground state.", "In our tests on oxides, the gap in r²SCAN with a U missed measured ones by 0.5 eV on average, and was about as often too wide as too narrow.", "r²SCAN+U can choose the wrong magnetic order, or give one to a crystal that really has none."], "structure": {"cell": {"a": 6.241, "c": 14.929}, "sites": [["Li", "6c", 0, 0, 0.3813], ["Co", "3a", 0, 0, 0], ["Sn", "9d", 0.5, 0, 0.5], ["O", "6c", 0, 0, 0.2421], ["O", "18h", 0.1518, 0.8482, 0.0907]], "relaxed_in": "r²SCAN+U (U = 2.3 eV on Co)", "starting_structure": "a calculated one, made by putting other elements into a structure from the Materials Project or the Crystallography Open Database and relaxing it with the learned potential PET-OMat"}, "values": {"is_altermagnet": false, "largest_spin_moment_within_a_sphere_μB": 2.62}, "ground_state": {"method": "r²SCAN+U", "program": "dft", "energy_above_hull_meV_per_atom": 13, "magnetic_order": "antiferromagnetic"}, "notes_on_the_results": {"notes": ["It isn't an altermagnet, since a translation takes one spin's atoms to the other's, which makes the two spins' bands the same at every k-point. None of the orders that were searched is one."]}}